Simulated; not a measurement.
{"fragment": "SiH3SiHSiH3", "formula": "Si3H7", "face": "Mo₃Si(110)", "about": "Part of a network of reactions for the thermal atomic layer deposition of Mo3Si on itself. The slab was cut from the crystal at rev-vdW-DF2's lattice (a = 4.891 Å), and is 6.7 Å thick, with its lowest 44% of atoms held and Si outermost. In rev-vdW-DF2 it had the lowest surface energy of 15 endings of 5 low-index faces that aren't polar, each in its smallest cell, at chemical potentials midway between those of the film's equilibria with its two neighbouring solids. In rev-vdW-DF2's tests of this slab with Cl, CO and an adatom, a finer k-mesh than the energies' moved an energy of adsorption by up to 0.008 eV (0.5%), a wider cell (where the site was the same) by 0.005 eV (0.3%), and more held layers by 0.05 eV (3.1%), where the percentages are of those energies' mean size.", "method": "Plane-wave PAW DFT. rev-vdW-DF2 made the structures and vibrations, from starts that learned potentials proposed, and r²SCAN+rVV10, optB88-vdW and RPBE are single points on those structures. optB88-vdW is close kin to rev-vdW-DF2, so their agreement shows little, and RPBE has no dispersion, so it binds large fragments too weakly. A star marks what is adsorbed. Each fragment is alone in its cell on a clean face, where a film that grows is crowded and rough. Energies are electronic, with no zero-point energy unless they say so. The slab is Mo48Si24, with its lowest 32 atoms held, in a cell of 1.35 nm² by 25 Å, with a dipole correction. Its k-mesh is 2×2 shifted for structures and 3×3 shifted for energies, which are extrapolated from a Gaussian smearing of 0.2 eV. Each energy had a search for lower electronic states. rev-vdW-DF2's also tested for a magnet, and the other methods have spin only where it found one. Free molecules and solids were relaxed in rev-vdW-DF2 too, in cells and meshes of their own, and each method has one cutoff for them and the slab. Atoms count as bonded within 1.22 times the sum of their covalent radii plus 0.1 Å, and hollows of different stacking aren't told apart. Wavenumbers are with the slab held still, so by the reduced mass the stretch of a bond to one of its atoms is too low, by up to about half where that atom is much the lighter.", "search": "The learned potential PET-MAD relaxed 112 starts, which were made by docking it at random sites. It then tried 64 changes to the lowest. Another learned potential relaxed 144 more starts. DFT relaxed 5 of the proposed structures.", "known_errors": ["Against 9 binding energies of H, O and small molecules on Ru, Rh and Ir, derived from measurements, the mean absolute error was 0.33 eV (29% of the mean size) in rev-vdW-DF2, 0.49 (43%) in r²SCAN+rVV10, 0.33 (29%) in optB88-vdW and 0.29 (25%) in RPBE. In rev-vdW-DF2, all of them were too strong. RPBE's error is mostly that of NH₃ and two alkanes, which it binds too weakly or not at all. In rev-vdW-DF2, 7 differences between them of over 0.2 eV (0.61 on average) were 25% off, and 100% had the right sign. So rev-vdW-DF2 missed our pass mark (0.2 eV and 25%, with differences under 50% off and 85% right in sign). Trends between faces are barely tested. No measured case had a halogen, a precursor or a large ligand, or was on Mo or a compound.", "A random 75 early fragments were searched again, about three times as hard and from another seed. In rev-vdW-DF2 that found a state over 0.1 eV lower (3% of a mean formation energy) in 6 of them, by at most 0.8 eV. The larger ones among them had had about 50 to 65 starts on PET-MAD, where later ones have 112."], "first_starts_that_became_something_else_on_PET-MAD": {"SiH3SiH* + SiH3*": 12, "SiH3SiHSiH2* + H*": 3, "SiH3SiSiH3* + H*": 2}, "formation_energy_eV": {"reaction": "3 SiH4(g) → SiH3SiHSiH3* + 2.5 H2(g)", "rev-vdW-DF2": -2.1, "r²SCAN+rVV10": -2.21, "optB88-vdW": -1.83, "RPBE": -1.09, "range": "1.12 eV, 62% of their mean size (0.38 eV without RPBE)", "signs": "agree"}, "in_rev-vdW-DF2": {"bonded": "Si to 2 Mo and 2 Si; H to 1 Mo (×2); Si to 2 Mo and 1 Si", "bonds_to_the_slab_Å": {"Si1–Mo(s)": [2.61, 2.65], "Si1–Si(s)": [2.75, 2.78], "H4–Mo(s)": [1.83], "Si5–Si(s)": [2.31], "Si5–Mo(s)": [2.52, 2.63], "H6–Mo(s)": [1.85]}, "own_bonds_Å": {"Si1–H2": 1.52, "Si1–H3": 1.5, "Si1–H4": 1.69, "Si1–Si5": 2.7, "Si5–H6": 1.69, "Si5–Si7": 2.34, "Si7–H8": 1.49, "Si7–H9": 1.49, "Si7–H10": 1.49}, "bader_charge_e": -0.39, "bader_charges_e": {"Si1": 1.55, "Si5": 0.21, "Si7": 2.11}, "work_function_eV": {"clean": 4.7, "with_it": 4.45}, "d_band_centre_of_the_bonded_atoms_when_clean_eV": -0.28, "largest_move_of_a_slab_atom_Å": 0.18, "wavenumbers_cm-1": "60 62 99 136 156 183 232 271 284 469 471 484 493 504 536 634 703 831 902 915 921 1176 1184 1428 1496 1958 2061 2152 2166 2171", "poses_and_their_eV_above_it_on_the_structures_mesh": [["Si to 2 Mo and 2 Si; H to 1 Mo (×2); Si to 2 Mo and 1 Si", 0.0], ["Si to 2 Mo and 1 Si; H to 1 Mo (×2); Si to 2 Mo and 2 Si", 0.0], ["Si to 2 Mo and 2 Si; H to 1 Mo; Si to 2 Mo and 1 Si; Si to 1 Mo", 0.04], ["Si to 2 Mo and 2 Si; H to 1 Mo (×2); Si to 1 Mo and 1 Si; Si to 1 Mo", 0.1], ["Si to 1 Mo and 1 Si; Si to 2 Mo and 2 Si; H to 1 Mo", 0.32]], "structure_Å": "Si1 0.00 0.00 1.70; H2 1.20 0.41 2.53; H3 -1.04 -0.32 2.74; H4 -0.61 1.55 1.39; Si5 1.88 -1.94 1.54; H6 3.46 -1.36 1.41; Si7 2.02 -2.59 3.78; H8 3.32 -3.30 3.98; H9 1.94 -1.42 4.70; H10 0.88 -3.52 4.05; Mo(s) 0.36 -1.48 -0.42; Mo(s) -0.46 1.50 -0.43; Si(s) -2.07 -0.68 -0.02; Si(s) 1.97 0.75 -0.08; Mo(s) 3.49 -1.26 -0.43; Si(s) 1.93 -3.64 -0.01"}, "run_times": ["a search for a fragment's poses with the learned potential PET-MAD (82 atoms): 617 s on 16 vCPUs (AMD EPYC).", "relaxations with a learned potential, and not DFT (82 atoms): 26 s on one shared H100.", "rev-vdW-DF2 relaxation of a slab, 6 runs (72 to 82 atoms): 31 to 219 s each on 16 vCPUs (AMD EPYC).", "rev-vdW-DF2 single point on a slab, with a search for lower electronic states, 4 runs (72 to 82 atoms): 15 to 397 s each on 16 vCPUs (AMD EPYC).", "r²SCAN+rVV10 single point on a slab, with a search for lower electronic states, 2 runs (72 to 82 atoms): 108 to 205 s each on 16 vCPUs (AMD EPYC).", "optB88-vdW single point on a slab, with a search for lower electronic states, 2 runs (72 to 82 atoms): 43 to 71 s each on 16 vCPUs (AMD EPYC).", "RPBE single point on a slab, with a search for lower electronic states, 2 runs (72 to 82 atoms): 35 to 50 s each on 16 vCPUs (AMD EPYC).", "rev-vdW-DF2 force constants of an adsorbate by finite differences in the DFT code, 2 runs (82 atoms): 575 to 620 s each on 16 vCPUs (AMD EPYC)."]}